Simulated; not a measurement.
{"formula": "MnRh6Ir", "space_group": "P4/mmm", "property": "plasma frequency and Fermi velocity", "method": {"name": "r²SCAN", "program": "The DFT code and BoltzTraP2 26.3.1", "known_error": "In our tests on 28 metals, its plasma frequencies missed the measured ones by 13% in the median and were mostly too high, most of all in the magnets Fe and FeSn, at 1.7 and 2.6 times the measured."}, "notes": ["BoltzTraP2 interpolated the bands from 15686 irreducible k-points. The sums over the Fermi surface are at 300 K, without spin–orbit coupling, averaged over magnetic domains. The plasma frequency is Drude's, unscreened. All electrons are taken to have one mean free path λ, which isn't calculated. Correlations that make electrons heavier are left out.", "These are the figures of the magnetic order that is given, and can change much with that order.", "The remaining notes are on the crystal's structure and ground state.", "r²SCAN can give a metal moments that are too large, or that the real one lacks, and can choose the wrong order."], "values": {"plasma_frequency_eV": 5.11, "rms_fermi_velocity_1e5_m_per_s": 3.83, "resistivity_times_mean_free_path_1e-16_ohm_m2": 8.04, "lowest_plasma_frequency_eV": 4.98, "highest_plasma_frequency_eV": 5.17, "resistivity_times_mean_free_path_along_best_axis_1e-16_ohm_m2": 7.66, "resistivity_times_mean_free_path_along_worst_axis_1e-16_ohm_m2": 8.24}, "structure": {"cell": {"a": 5.379, "c": 3.814}, "sites": [["Mn", "1a", 0, 0, 0], ["Rh", "2f", 0, 0.5, 0], ["Rh", "4k", 0.2517, 0.2517, 0.5], ["Ir", "1c", 0.5, 0.5, 0]], "relaxed_in": "r²SCAN", "starting_structure": "a calculated one from the Alexandria database"}, "ground_state": {"method": "r²SCAN", "program": "dft", "energy_above_hull_meV_per_atom": 10, "magnetic_order": "antiferromagnetic"}, "notes_on_the_results": {"notes": ["The plasma frequency is 5.17 eV in the ab plane and 4.98 along c, with a root mean square of 5.11. On their own k-mesh, these sums have 0.94 states per eV and atom at the Fermi level.", "The resistivity times λ is 8.24 × 10⁻¹⁶ Ω m² in the ab plane and 7.66 along c, with a harmonic mean of 8.04."]}, "run_times": {"this_property": ["r²SCAN single point with band energies, 110 runs (16 atoms, 420 k-points, spin-polarised): from 37 s (bands at 70 k-points) to 2.6 min (bands at 160 k-points) on 16 vCPUs, summing to 2.1 h.", "BoltzTraP2, band interpolation and Boltzmann transport, 5 runs (16 atoms, 38 bands): from 8 s (70 irreducible k-points) to 84 s (2,771 irreducible k-points) on 4 vCPUs (AMD EPYC), summing to 2.3 min.", "BoltzTraP2, band interpolation and Boltzmann transport, 2 runs (16 atoms, 38 bands): 5.5 min (7,560 irreducible k-points) and 21 min (15,686 irreducible k-points) on 32 vCPUs (AMD EPYC).", "Together these used 48 vCPU-hours."]}}